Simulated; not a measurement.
{"formula": "PtSe2", "space_group": "Pnma", "property": "effective masses", "method": {"name": "r²SCAN without spin–orbit coupling or phonons, as the bare bands' conductivity masses, averaged over each edge's carriers at 300 K", "program": "The DFT code and BoltzTraP2 26.3.1", "known_error": "Our tests don't cover masses that fail their checks, or that are from a gap under 0.1 eV."}, "notes": ["Carrier masses, by BoltzTraP2 on the DFT code's bands in r²SCAN without spin–orbit coupling, whose gap is 0.07 eV. They are averaged over the carriers in all of a band edge's valleys at 300 K, with one relaxation time. Below, k is in the reciprocal axes of the conventional cell. The figures in these notes are only a guide, and aren't given as values."], "caution": "Some of these results are doubtful; see the notes after them.", "values": {"electron_mass_mₑ": null, "hole_mass_mₑ": null}, "structure": {"cell": {"a": 11.393, "b": 3.733, "c": 6.101}, "sites": [["Pt", "4c", 0.1368, 0.25, 0.0775], ["Se", "4c", 0.2313, 0.25, 0.4553], ["Se", "4c", 0.4892, 0.25, 0.7285]], "relaxed_in": "r²SCAN", "starting_structure": "a calculated one from the Alexandria database"}, "ground_state": {"method": "r²SCAN", "program": "dft", "energy_above_hull_meV_per_atom": 88, "magnetic_order": "none"}, "notes_on_the_results": {"notes": ["Electrons, whose edge lies at a point near k = (0, 0.3, 0): 0.50 mₑ along b, 0.58 along c and 0.81 along a, with a harmonic mean of 0.60. Their density-of-states mass, with all bands and valleys, is 0.97 mₑ. At the edge's own wavevector, the next band lies 0.65 eV higher. Among the states within 0.1 eV of the edge, that vertical distance falls to about 0.36 eV.", "Holes, whose edge lies at Γ: 0.66 mₑ along a, 0.93 along c and 2.02 along b, with a harmonic mean of 0.97. Their density-of-states mass, with all bands and valleys, is 3.76 mₑ. At the edge's own wavevector, the next band lies 0.03 eV lower. Among the states within 0.1 eV of the edge, that vertical distance falls to zero.", "With a gap under 0.1 eV the masses are unsure, since a slight error in the levels could close it, or change a light mass greatly.", "The remaining notes are on the crystal's structure and ground state.", "The crystal lies 88 meV per atom above another structure of this formula, a measured one (COD 1539198) in space group P-3m1.", "In r²SCAN, a gap as narrow as this crystal's is often half the real one, or less.", "Spin–orbit coupling takes the ground state's density of states at the Fermi level from 0.00 to 0.04 per eV per atom."]}, "run_times": {"this_property": ["r²SCAN single point with band energies, 6 runs (12 atoms, 180 k-points): from 11 s (bands at 48 k-points) to 24 s (bands at 320 k-points) on 16 vCPUs (AMD EPYC), summing to 1.9 min.", "r²SCAN single point with band energies (12 atoms, 180 k-points, bands at 2 k-points): 26 s on 4 vCPUs (AMD EPYC).", "BoltzTraP2, band interpolation and Boltzmann transport (12 atoms, 5 bands, 792 irreducible k-points): 19 s on 4 vCPUs (AMD EPYC).", "Together these used 33 vCPU-minutes."]}}